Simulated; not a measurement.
{"formula": "Ti11Au4Zn9", "space_group": "Cmmm", "property": "relaxed structure and formation energy", "method": {"name": "r²SCAN", "program": "our DFT code", "known_error": "On alloys and other crystals with few anions or none in our tests, it missed measured formation enthalpies by 0.05 eV per atom and volumes by 1.5% on average. Its competing phases and elements may have used any of our builds. Put on one zero, their energies agreed within 0.13 meV per atom in nine of ten, but about one magnetic run in fifty ended in another state."}, "notes": ["A learned potential took the relaxation's first steps, and DFT finished it. No distortion of lower symmetry was looked for, except any that an order of spins or orbitals brings, so the crystal may be unstable against one.", "The values with spin–orbit coupling rest on a further run, with no atom moved and the spins started along c. All the others leave it out. In our tests on six compounds, our DFT code and VASP differed by 0.01 eV per atom on average in the coupling's effect on the formation energy.", "The hull is built from a list of measured and predicted phases of these elements, in the same method. Most of those were relaxed by a learned potential and then loosely by DFT, which in a few left the potential's cell as it was.", "In our tests the cohesive energies of 22 transition metals missed by 0.4 eV per atom on average, and a compound carries its elements' errors in proportion.", "The states at the Fermi level are averaged over about 0.1 eV.", "A label such as Ti1 counts that element's sites, in the structure's order.", "The formation energy is relative to ω-Ti (lower in r²SCAN than its usual form), fcc Au and hcp Zn.", "Our list of phases has no other structure of this formula, so none was compared.", "r²SCAN can give a metal moments that are too large, or that the real one lacks, and can choose the wrong order."], "caution": "Some of these results are doubtful; see the notes after them.", "structure": {"cell": {"a": 12.777, "b": 20.536, "c": 2.933}, "sites": [["Ti", "2a", 0, 0, 0], ["Ti", "4g", 0.2232, 0, 0], ["Ti", "4i", 0, 0.1823, 0], ["Ti", "4i", 0, 0.3686, 0], ["Ti", "8p", 0.2215, 0.1829, 0], ["Au", "8q", 0.1687, 0.408, 0.5], ["Zn", "2c", 0.5, 0, 0.5], ["Zn", "8q", 0.1056, 0.2748, 0.5], ["Zn", "8q", 0.11, 0.0909, 0.5]], "relaxed_in": "r²SCAN", "before_relaxation": {"source": "a calculated one from the Alexandria database", "space_group": "Cmmm", "cell": {"a": 12.835, "b": 20.659, "c": 2.946}, "sites": [["Ti", "2a", 0, 0, 0], ["Ti", "4g", 0.2233, 0, 0], ["Ti", "4i", 0, 0.1818, 0], ["Ti", "4i", 0, 0.3646, 0], ["Ti", "8p", 0.2209, 0.1819, 0], ["Au", "8q", 0.1674, 0.4082, 0.5], ["Zn", "2c", 0.5, 0, 0.5], ["Zn", "8q", 0.1079, 0.2729, 0.5], ["Zn", "8q", 0.1096, 0.0903, 0.5]]}}, "values": {"formation_energy_eV_per_atom": -0.291, "energy_above_hull_meV_per_atom": 63, "cohesive_energy_eV_per_atom": 3.56, "band_gap_eV": 0.0, "states_at_fermi_level_per_eV_per_atom": 0.5, "unenhanced_sommerfeld_coefficient_mJ_per_K2_per_mol_of_atoms": 1.18, "density_g_per_cm3": 8.21, "volume_Å3_per_atom": 16.03, "magnetic_order": "ferrimagnetic", "kind_of_order_is_decided_in_this_method": false, "net_moment_μB_per_formula_unit": 1.75, "formation_energy_with_spin_orbit_eV_per_atom": -0.306, "band_gap_with_spin_orbit_eV": 0.0, "states_at_fermi_level_with_spin_orbit_per_eV_per_atom": 0.49, "dimensions_of_bonding": 3, "is_polar": false, "nearest_neighbours_Å": {"Zn–Zn": 2.7, "Ti–Au": 2.73, "Ti–Zn": 2.75, "Au–Zn": 2.83}, "neighbours": {"Ti1 and Ti3": "8 Zn at 2.75 to 2.77 Å and 4 Ti at 2.83 to 2.93 Å [cuboctahedron]", "Ti2": "4 Au at 2.76 Å, 4 Zn at 2.78 Å and 3 Ti (1 at 2.85 and 2 at 2.93 Å)", "Ti4": "4 Au at 2.73 Å, 6 Zn (4 at 2.77 and 2 at 3.07 Å) and 2 Ti at 2.93 Å", "Ti5": "2 Au at 2.76 Å, 6 Zn (2 at 2.78, 2 at 2.79 and 2 at 2.81 Å) and 4 Ti (1 at 2.83, 1 at 2.85 and 2 at 2.93 Å) [anticuboctahedron]", "Au": "6 Ti (2 at 2.73 and 4 at 2.76 Å), 3 Zn (1 at 2.83, 1 at 2.85 and 1 at 2.87 Å) and 2 Au at 2.93 Å", "Zn1": "4 Au at 2.87 Å, 2 Zn at 2.93 Å and 4 Ti at 3.07 Å", "Zn2": "3 Zn (1 at 2.70 and 2 at 2.93 Å), 8 Ti at 2.75 to 2.81 Å and 1 Au at 2.85 Å [anticuboctahedron]", "Zn3": "8 Ti (2 at 2.76, 2 at 2.77 and 4 at 2.78 Å), 3 Zn (1 at 2.81 and 2 at 2.93 Å) and 1 Au at 2.83 Å [cuboctahedron]"}, "lowest_mixture_of_other_formulas": [{"formula": "TiZn2", "space_group": "P6_3/mmc", "share_of_atoms": 0.562, "formation_energy_eV_per_atom": -0.29, "structure_is_from": "the Materials Project"}, {"formula": "TiAu", "space_group": "Pmma", "share_of_atoms": 0.229, "formation_energy_eV_per_atom": -0.478, "structure_is_from": "the Materials Project"}, {"formula": "Ti3Au", "space_group": "Pm-3n", "share_of_atoms": 0.208, "formation_energy_eV_per_atom": -0.387, "structure_is_from": "the Materials Project"}], "energy_above_that_mixture_meV_per_atom": 63}, "notes_on_the_results": {"notes": ["The magnetic order is undecided, since the lowest states are too close to rank with confidence."]}, "run_times": {"relaxation_and_ground_state": ["The learned potential PET-MAD, first guess at the structure, which DFT may not use (24 atoms): 18 s on 4 vCPUs (AMD EPYC).", "Our DFT code, r²SCAN single point (24 atoms, 32 k-points, spin-polarised): 36 s on 4 vCPUs (Intel Xeon).", "Our DFT code, r²SCAN single point, 86 runs: from 16 s to 6.4 min (both of those: 24 atoms, 126 k-points, spin-polarised, light settings) on 16 vCPUs, summing to 96 min.", "Our DFT code, r²SCAN relaxation, 3 runs (spin-polarised): from 90 s (24 atoms, 117 k-points, 5 steps) to 2.5 min (24 atoms, 240 k-points, 4 steps) on 16 vCPUs (Intel Xeon), summing to 6.3 min.", "Our DFT code, r²SCAN single point, 3 runs (48 atoms, spin-polarised, light settings): from 3.5 min (72 k-points) to 10 min (81 k-points) on 16 vCPUs (Intel Xeon), summing to 18 min.", "Our DFT code, r²SCAN single point with band energies (24 atoms, 240 k-points, bands at 123 k-points, spin-polarised): 3.3 min on 16 vCPUs (Intel Xeon).", "Our DFT code, r²SCAN single point with density of states (24 atoms, 90 k-points, 720-point k-mesh for the density of states, spin-polarised): 54 s on 16 vCPUs (AMD EPYC).", "Our DFT code, r²SCAN+SOC single point with density of states (24 atoms, 90 k-points, 720-point k-mesh for the density of states): 4.1 min on 16 vCPUs (Intel Xeon).", "Together these used 35 vCPU-hours."]}}